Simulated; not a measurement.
{"formula": "Y6VBi2", "space_group": "P-62m", "property": "electric field gradients and quadrupole couplings", "method": {"name": "r²SCAN+rVV10", "program": "dft", "known_error": "In our tests on 74 crystals, none a known magnet or with a U, 83 quadrupole couplings lay typically 10% from the measured ones, but small ones can be far off, and in four salts with nearly degenerate d orbitals Fe's Mössbauer splittings were mostly 1.6 to 3 times too large."}, "notes": ["The gradients are for atoms at rest. Vzz is the tensor's principal value of largest size. A coupling is the size of eQVzz/h, for the isotope's tabulated quadrupole moment Q (Stone, IAEA, INDC(NDS)-0833, 2021, and for Bi arXiv:2503.19488). A site's number counts its element's sites in the structure's order. The gradients are calculated with harder PAW data than usual, which can change the gradients at elements other than Bi by about a tenth.", "Spin–orbit coupling is left out, which can move the gradients at and beside Bi. In our tests it moved some heavy elements' by next to nothing, and Bi's in Bi₂Se₃ by over half.", "The gradients are those of the magnetic state, whose order, uneven filling of the orbitals or slight distortion can give a site a gradient or an asymmetry that the structure's symmetry forbids. Where it makes a site's atoms differ, the largest is given. An NQR line leaves out the hyperfine field of that order, which would split it.", "The remaining notes are on the crystal's structure and ground state.", "r²SCAN+rVV10 can give a metal moments that are too large, or that the real one lacks, and can choose the wrong order."], "caution": "Some of these results are doubtful; see the notes after them.", "values": {"sites": {"Y1": {"Vzz_1e21_V_per_m2": -4.75, "asymmetry": 0.09}, "Y2": {"Vzz_1e21_V_per_m2": 1.01, "asymmetry": 0.94}, "V": {"Vzz_1e21_V_per_m2": 3.01, "asymmetry": 0.0, "isotope": "51V", "quadrupole_coupling_size_MHz": 3.79, "highest_NQR_line_MHz": 0.811}, "Bi": {"Vzz_1e21_V_per_m2": -0.61, "asymmetry": 0.0, "Vzz_axis": "along c", "isotope": "209Bi", "quadrupole_coupling_size_MHz": 6.22, "highest_NQR_line_MHz": 1.04}}}, "structure": {"cell": {"a": 8.372, "c": 4.311}, "sites": [["Y", "3f", 0.4028, 0, 0], ["Y", "3g", 0.7565, 0, 0.5], ["V", "1a", 0, 0, 0], ["Bi", "2d", "1/3", "2/3", 0.5]], "relaxed_in": "r²SCAN+rVV10", "starting_structure": "a calculated one from the Alexandria database"}, "ground_state": {"method": "r²SCAN+rVV10", "program": "dft", "energy_above_hull_meV_per_atom": 15, "magnetic_order": "ferrimagnetic"}, "notes_on_the_results": {"notes": ["By Löwdin's projections, Bi's p orbital along the axis of Vzz holds 1.32 electrons, and the two across it 1.32 each on average. These counts move charge from anions to cations, so they compare only between sites with like neighbours, and to about 0.03 electron. In our tests an imbalance of under 0.2 electron followed the gradient poorly.", "At Y1, Y2 and V, a coarser mesh of k-points may change the gradient by up to a quarter, or by 0.04 × 10²¹ V/m² where it is small.", "Where the asymmetry is near 1, Vzz's sign and axis say little."]}, "run_times": {"this_property": ["r²SCAN+rVV10 single point with electric field gradients, 2 runs (9 atoms, spin-polarised, 800 eV cutoff): 2.2 min (960 k-points) and 3.7 min (1,900 k-points) on 16 vCPUs (AMD EPYC).", "r²SCAN+rVV10 single point (9 atoms, 432 k-points, spin-polarised): 56 s on 16 vCPUs (AMD EPYC).", "Together these used 1.8 vCPU-hours."]}}